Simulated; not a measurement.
{"formula": "CaO", "space_group": "Fm-3m", "property": "orbital make-up of the electronic states", "method": {"name": "r²SCAN, with Löwdin's projections of the states", "program": "our DFT code", "known_error": "In our tests on 61 crystals, our DFT code and VASP agreed within 0.05 eV on a centre and 1 point on a share nine times in ten, but another choice of orbitals often changes a share by 10 to 60% of itself, and typically moves a centre by 0.1 eV, or by 0.3 for an early metal's d and 0.7 for a metal's p."}, "notes": ["Our DFT code projects the states on free atoms' orbitals, made orthogonal by Löwdin's method, and our own script averages over energy, so counts and shares are approximate.", "A shell's centre is the mean energy of the middle 80% of its filled states, over all its element's atoms, and its marks are the means around their 10% and 90% points. Its count includes its share of the bonds, so a formally empty shell has one too.", "What a shell has below the lowest energy that is counted, as in the 2s bands of N, O and F, is left out, so its count can be short.", "Energies are from the valence-band top, and states are counted down to −12 eV. A shell may have gaps between its marks, so its centre is a mean and needn't be a level. Weight in a distant band can pull a mark far out, and the centre too.", "The shares of the highest filled and the lowest empty state are means over any states that are degenerate with them. Those within 0.3 eV can differ, since a flatter band nearby can outweigh that state.", "The rest of the states lies in shells that aren't named, such as most elements' outer s, or in no orbital, as between the atoms. Most metals' empty p shells aren't projected on, so their neighbours' counts and shares take in part of that weight.", "The empty d shell of Ca is projected on for the shares, and not for the counts.", "The d shell of Ca is wide enough to take in part of the neighbours' states, so its weight in the filled states can be too high.", "The remaining notes are on the crystal's structure and ground state.", "The gap in r²SCAN is typically 20 to 30% too narrow, by our tests."], "structure": {"cell": {"a": 4.795}, "sites": [["Ca", "4a", 0, 0, 0], ["O", "4b", 0.5, 0.5, 0.5]], "relaxed_in": "r²SCAN", "starting_structure": "a measured one from the Crystallography Open Database"}, "values": {"filled_shells": {"O 2p": {"electrons_per_atom": 5.4, "centre_eV": -1.08, "lower_mark_eV": -1.9, "upper_mark_eV": -0.5}}, "shares_within_0.3_eV_of_the_valence_band_top_percent": {"O 2p": 94, "Ca 3d": 4, "the rest": 2}, "shares_within_0.3_eV_of_the_conduction_band_bottom_percent": {"Ca 3d": 98, "O 2p": 1, "the rest": 1}, "shares_of_the_highest_filled_state_percent": {"O 2p": 98, "the rest": 2}, "shares_of_the_lowest_empty_state_percent": {"Ca 3d": 99, "the rest": 1}}, "ground_state": {"method": "r²SCAN", "program": "our DFT code", "energy_above_hull_meV_per_atom": 0, "magnetic_order": "none"}, "run_times": {"this_property": ["Our DFT code, r²SCAN single point with density of states, 2 runs (2 atoms, 9×9×9 k-mesh, 20×20×20 k-mesh for the density of states): 3 s each on 4 vCPUs (Intel Xeon).", "Of these, the runs added for the analysis of the shells used 12 vCPU-seconds.", "Of these, the runs added for the analysis of the band edges used 12 vCPU-seconds."]}}